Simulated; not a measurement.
{"material": "amorphous Sb₂₂Ge₂₀Se₅₈", "family": "selector and phase-change alloys", "design": {"base": "Se", "second": "Ge", "second_percent": 20, "third": "Sb", "third_percent": 22, "fourth": null, "fourth_percent": 0}, "nominal_atomic_percent": {"Ge": 20.0, "Sb": 22.0, "Se": 58.0}, "method": "One cell of this glass, which learned potentials quenched from the melt and DFT then relaxed. One cell's values scatter about the glass's. The melts were cooled under a load, which was chosen to bring six trial glasses near their measured densities. So fast a quench leaves more disorder than a real glass has, and the composition may really crystallise or unmix. VASP then calculated the cells in r²SCAN+rVV10 at one k-point, without spin. A learned potential proposes how the ions follow a strain or a field, and directions in which it slides are pinned. That can leave one cell's modulus a fifth too high. The moduli are Voigt's averages, an upper bound. Neighbours are counted within 0.4 Å of the sum of their covalent radii but not across four-membered rings, and their means are over the atoms. The mean bond length averages each kind of bond's median. The formation energy is from the elements' crystals and molecules, with no correction. The electrons' responses are plain r²SCAN's. The spectrum is of independent electrons on a finer mesh, with the empty bands raised by HSE06's shift. Tauc's line is fitted where α is 100,000 to 400,000 per cm. The index is at 1550 nm, from that spectrum alone. The index leaves out the defects' absorption, below the Tauc gap or under 0.25 eV in r²SCAN. A nearly gapless cell's index can be a fifth from the others'.", "check_against_measurements": {"summary": "Against measurements on chalcogenide films and glasses, this method's mean error, and its root-mean-square error in a change, were: density 3% low and 4% (32 cases, and 1 with no value); Young's modulus 14% low and 20% (32 cases); index 7% high and 11% (18 cases); dielectric constant κ 4% high and 24% (8 cases, and 2 with no value); Tauc gap 22% low and 29% (27 cases). Over amorphous materials of all sorts, they were 1% high and 2% for 50 bond lengths, and 1% high and 13% for 53 coordination numbers. Between like materials the Tauc gap did no better than predicting no change. There were too few cases to judge dielectric constant κ. No formation energy or thermal conductivity was compared.", "properties": {"density": {"bar": "met", "least_change_taken_as_resolved": "10%"}, "Young's modulus": {"bar": "missed, with an error in a change of 20%, against a bar of 13% and 44% for predicting no change", "least_change_taken_as_resolved": "22%"}, "refractive index": {"bar": "missed, with an error in a change of 11%, against a bar of 3.5% and 22% for predicting no change", "least_change_taken_as_resolved": "13%"}, "mean bond length": {"bar": "missed, with an error in a change of 2.7% among films, against a bar of 2% and 22% for predicting no change", "least_change_taken_as_resolved": "4%"}, "mean coordination number": {"bar": "missed, with an error in a change of 13% (15% among films), against a bar of 10% and 69% for predicting no change", "least_change_taken_as_resolved": "17%"}}, "failed": {"Tauc gap, between like materials": "an error in a change of 29%, against a bar of 9% and 24% for predicting no change"}}, "atoms_in_the_cell": {"Ge": 20, "Sb": 22, "Se": 58}, "density_g_per_cm3": 4.868, "youngs_modulus_gpa": 20.512, "mean_coordination": 2.7, "mean_bond_length_angstrom": 2.525, "formation_energy_ev_per_atom": -0.165, "static_dielectric_constant": 18.888, "refractive_index": 3.155, "tauc_gap_ev": 1.199, "bulk_modulus_gpa": 17.104, "shear_modulus_gpa": 7.889, "electronic_dielectric_constant": 9.852, "hse06_gap_between_levels_at_gamma_ev": 0.859, "failures": [], "structure_from_the_learned_potential": {"cubic_cell_side_angstrom": 14.342, "positions_angstrom": {"Ge": [[9.326, 10.153, 13.251], [9.25, 1.66, 7.86], [14.172, 10.114, 9.753], [5.681, 3.632, 0.494], [8.048, 9.554, 10.143], [7.542, 11.512, 2.032], [8.791, 8.744, 1.063], [11.572, 4.288, 7.589], [2.666, 12.316, 13.854], [0.735, 6.725, 0.962], [1.056, 0.239, 2.168], [10.619, 6.556, 1.617], [0.994, 9.089, 12.659], [1.983, 3.37, 9.398], [12.801, 7.527, 0.544], [6.008, 3.331, 3.609], [2.989, 6.422, 4.571], [12.689, 13.248, 4.056], [12.072, 1.801, 10.206], [10.405, 12.752, 11.138]], "Sb": [[10.89, 7.973, 8.491], [2.169, 9.665, 6.784], [10.729, 13.003, 0.864], [7.722, 6.874, 12.849], [5.284, 7.167, 9.388], [2.919, 12.243, 10.289], [0.563, 6.255, 7.255], [12.667, 2.21, 4.252], [6.745, 14.141, 6.237], [13.282, 1.15, 13.186], [8.28, 4.725, 10.995], [9.491, 3.19, 1.285], [4.818, 10.934, 6.783], [8.117, 9.091, 5.834], [13.805, 8.821, 4.098], [3.862, 0.387, 9.136], [4.543, 13.633, 2.1], [3.986, 2.994, 6.314], [2.27, 5.286, 12.356], [5.276, 8.676, 3.208], [12.095, 12.953, 7.619], [5.805, 3.323, 11.414]], "Se": [[10.758, 0.814, 13.7], [11.437, 11.316, 13.106], [6.392, 9.651, 0.9], [13.207, 8.026, 12.551], [0.924, 11.606, 7.998], [10.914, 11.235, 9.152], [2.263, 2.757, 11.664], [10.088, 5.132, 13.979], [14.206, 2.303, 2.144], [0.684, 6.516, 3.377], [7.295, 4.712, 2.008], [13.207, 14.153, 10.87], [6.879, 1.583, 8.11], [4.226, 6.502, 2.343], [4.502, 12.529, 12.437], [10.088, 7.423, 6.074], [12.649, 3.331, 11.911], [10.927, 0.402, 3.368], [8.032, 11.512, 11.685], [9.894, 14.109, 6.632], [12.861, 5.333, 5.9], [4.127, 13.729, 6.697], [5.774, 4.723, 5.466], [8.107, 13.233, 0.525], [7.517, 7.522, 3.874], [1.906, 8.829, 10.509], [5.073, 11.119, 9.327], [14.082, 0.196, 5.414], [4.127, 2.948, 2.133], [4.933, 5.263, 13.152], [9.508, 3.688, 6.63], [6.067, 12.13, 3.772], [12.766, 2.268, 8.006], [9.542, 10.507, 2.738], [0.291, 5.026, 9.537], [13.894, 12.718, 2.045], [2.084, 4.103, 5.004], [7.492, 5.967, 8.852], [9.71, 1.531, 10.19], [7.047, 1.236, 3.951], [6.774, 2.011, 13.516], [5.773, 8.249, 7.006], [3.982, 4.35, 8.551], [6.073, 8.573, 11.471], [2.21, 0.302, 0.06], [11.315, 5.604, 9.52], [2.437, 8.13, 14.302], [11.029, 4.337, 3.001], [2.725, 0.005, 3.852], [11.909, 11.448, 5.409], [1.606, 10.277, 4.32], [1.58, 1.347, 8.258], [13.435, 8.472, 7.858], [9.731, 8.254, 11.718], [0.602, 11.453, 13.053], [3.326, 11.379, 1.55], [1.205, 4.504, 0.174], [13.21, 9.614, 1.706]]}}, "structure_relaxed_by_dft": {"cubic_cell_side_angstrom": 14.377, "positions_angstrom": {"Ge": [[9.111, 10.053, 13.102], [9.426, 1.877, 8.143], [14.141, 10.343, 9.496], [5.795, 3.643, 0.587], [7.424, 9.098, 10.162], [7.559, 11.561, 1.984], [8.892, 8.762, 1.017], [11.708, 4.511, 7.819], [2.599, 12.43, 13.853], [0.731, 6.703, 0.823], [1.034, 0.133, 2.302], [10.624, 6.331, 1.418], [0.81, 9.284, 12.687], [2.297, 3.432, 9.384], [12.783, 7.438, 0.462], [6.36, 3.243, 3.728], [2.868, 6.746, 4.555], [12.77, 13.13, 4.096], [12.387, 1.882, 10.278], [9.668, 12.705, 10.954]], "Sb": [[11.083, 8.238, 8.86], [2.252, 9.618, 6.667], [10.674, 12.944, 0.601], [7.23, 6.667, 13.075], [4.468, 6.824, 9.875], [2.795, 12.331, 10.124], [0.691, 6.27, 7.055], [12.611, 2.056, 4.303], [7.196, 14.17, 6.256], [13.313, 0.826, 13.221], [8.036, 4.88, 10.97], [9.592, 3.04, 1.252], [4.899, 10.835, 6.701], [8.21, 9.218, 5.864], [13.825, 8.79, 4.085], [4.047, 0.354, 9.049], [4.525, 13.684, 2.094], [4.046, 3.019, 6.18], [2.44, 5.53, 12.197], [5.57, 8.644, 3.412], [11.824, 12.826, 7.664], [5.959, 2.935, 11.26]], "Se": [[10.733, 0.84, 13.603], [11.135, 11.392, 12.734], [6.488, 9.595, 0.932], [13.068, 8.206, 12.572], [1.091, 11.659, 7.761], [9.925, 11.427, 8.726], [2.601, 2.99, 11.677], [10.088, 4.866, 13.855], [14.247, 2.198, 2.263], [0.603, 6.518, 3.252], [7.515, 4.664, 2.123], [13.265, 14.11, 10.793], [7.111, 1.427, 8.283], [4.303, 6.583, 2.546], [4.319, 12.755, 12.324], [9.899, 7.436, 6.662], [13.196, 3.163, 12.099], [11.009, 0.182, 3.298], [7.619, 11.344, 11.685], [10.341, 0.361, 6.559], [12.844, 5.412, 5.945], [4.545, 13.907, 6.627], [6.02, 4.618, 5.577], [8.079, 13.302, 0.463], [7.94, 7.599, 3.817], [1.713, 9.081, 10.518], [4.85, 10.931, 9.29], [14.067, 0.073, 5.528], [4.41, 2.792, 2.409], [4.833, 5.455, 13.726], [9.531, 3.971, 7.047], [6.114, 12.197, 3.748], [13.025, 2.542, 8.107], [9.64, 10.637, 2.574], [0.745, 5.229, 9.493], [13.996, 12.57, 2.12], [2.057, 4.371, 5.219], [6.95, 6.32, 9.115], [10.012, 1.876, 10.423], [7.649, 1.301, 4.073], [6.855, 2.055, 13.52], [5.857, 8.33, 6.673], [4.396, 4.155, 8.56], [5.581, 8.349, 11.79], [2.216, 0.344, 0.201], [11.602, 5.816, 9.764], [2.296, 8.302, 14.277], [11.242, 4.236, 2.855], [2.718, 14.196, 3.944], [11.795, 11.399, 5.407], [1.662, 10.177, 4.19], [1.752, 1.414, 8.276], [13.492, 8.595, 7.792], [9.326, 8.122, 11.632], [0.461, 11.636, 13.164], [3.453, 11.377, 1.394], [1.439, 4.575, 0.18], [12.931, 9.508, 1.748]]}}, "run_times": ["melt and quench on a learned NEP in LAMMPS, and an anneal on PET-MAD-S 1.6, 6 runs (100 atoms): 842 to 868 s each on 4 vCPUs (AMD EPYC).", "r²SCAN+rVV10 relaxation in VASP, 6 runs (100 atoms): 907 to 1,807 s each on 16 vCPUs (AMD EPYC, Intel Xeon).", "r²SCAN response to a field in VASP, 4 runs (100 atoms): 1,344 to 3,340 s each on 16 vCPUs (AMD EPYC, Intel Xeon).", "r²SCAN+rVV10 force constants in VASP, 3 runs (100 atoms): 449 to 836 s each on 16 vCPUs (AMD EPYC, Intel Xeon).", "r²SCAN+rVV10 elastic constants in VASP, 6 runs (100 atoms): 702 to 1,166 s each on 16 vCPUs (Intel Xeon).", "HSE06 levels in VASP, 4 runs (100 atoms): 146 to 180 s each on 16 vCPUs (Intel Xeon).", "r²SCAN optical spectrum in VASP, 4 runs (100 atoms): 351 to 635 s each on 16 vCPUs (AMD EPYC, Intel Xeon)."]}